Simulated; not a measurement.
{"formula": "RbZn(SO4)Cl", "space_group": "P2_1/c", "property": "electric field gradients and quadrupole couplings", "method": {"name": "r²SCAN", "program": "dft", "known_error": "In our tests on 74 crystals, 83 quadrupole couplings of various elements lay typically 10% from the measured ones, and within 25% four times in five, though small ones can be far off."}, "notes": ["The gradients are for atoms at rest. Vzz is the tensor's principal value of largest size. A coupling is the size of eQVzz/h, for the isotope's tabulated quadrupole moment Q (Stone, IAEA, INDC(NDS)-0833, 2021). A site's number counts its element's sites in the structure's order.", "The remaining notes are on the crystal's structure and ground state.", "The gap in r²SCAN is typically 20 to 30% too narrow, by our tests."], "caution": "Some of these results are doubtful; see the notes after them.", "values": {"sites": {"Rb": {"Vzz_1e21_V_per_m2": 2.24, "asymmetry": 0.82, "isotope": "87Rb", "quadrupole_coupling_size_MHz": 7.24, "highest_NQR_line_MHz": 4.0}, "Zn": {"Vzz_1e21_V_per_m2": -2.97, "asymmetry": 0.16, "isotope": "67Zn", "quadrupole_coupling_size_MHz": 8.77, "highest_NQR_line_MHz": 2.62}, "S": {"Vzz_1e21_V_per_m2": -2.85, "asymmetry": 0.35, "isotope": "33S", "quadrupole_coupling_size_MHz": 4.78, "highest_NQR_line_MHz": 2.44}, "Cl": {"Vzz_1e21_V_per_m2": 12.3, "asymmetry": 0.04, "Vzz_axis": "towards a neighbouring Zn", "isotope": "35Cl", "quadrupole_coupling_size_MHz": 24.4, "highest_NQR_line_MHz": 12.2}, "O1": {"Vzz_1e21_V_per_m2": 12.9, "asymmetry": 0.06, "isotope": "17O", "quadrupole_coupling_size_MHz": 7.96, "highest_NQR_line_MHz": 2.39}, "O2": {"Vzz_1e21_V_per_m2": 14.0, "asymmetry": 0.26, "isotope": "17O", "quadrupole_coupling_size_MHz": 8.65, "highest_NQR_line_MHz": 2.56}, "O3": {"Vzz_1e21_V_per_m2": 14.5, "asymmetry": 0.21, "isotope": "17O", "quadrupole_coupling_size_MHz": 8.96, "highest_NQR_line_MHz": 2.66}, "O4": {"Vzz_1e21_V_per_m2": 14.7, "asymmetry": 0.22, "isotope": "17O", "quadrupole_coupling_size_MHz": 9.13, "highest_NQR_line_MHz": 2.71}}}, "structure": {"cell": {"a": 7.265, "b": 9.65, "c": 8.388, "beta": 95.95}, "sites": [["Rb", "4e", 0.138, 0.0783, 0.3033], ["Zn", "4e", 0.4058, 0.696, 0.457], ["S", "4e", 0.3974, 0.0712, 0.7347], ["Cl", "4e", 0.1252, 0.6835, 0.5289], ["O", "4e", 0.2147, 0.0575, 0.6496], ["O", "4e", 0.3888, 0.1683, 0.8729], ["O", "4e", 0.4757, 0.5641, 0.2955], ["O", "4e", 0.465, 0.6234, 0.8712]], "relaxed_in": "r²SCAN", "starting_structure": "a measured one from the Crystallography Open Database"}, "ground_state": {"method": "r²SCAN", "program": "dft", "energy_above_hull_meV_per_atom": 0, "magnetic_order": "none"}, "notes_on_the_results": {"notes": ["Among the atoms of Cl, Vzz lies along 2 different directions.", "By Löwdin's projections, Cl's p orbital along the axis of Vzz holds 1.79 electrons, and the two across it 1.96 each on average. These counts move charge from anions to cations, so they compare only between sites with like neighbours, and to about 0.03 electron. In our tests an imbalance of under 0.2 electron followed the gradient poorly.", "Where the asymmetry is near 1, Vzz's sign and axis say little."]}, "run_times": {"this_property": ["r²SCAN single point with electric field gradients (32 atoms, 72 k-points): 13 s on 16 vCPUs (AMD EPYC).", "r²SCAN single point (32 atoms, 72 k-points): 31 s on 16 vCPUs (AMD EPYC).", "Together these used 12 vCPU-minutes."]}}